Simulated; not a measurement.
{"formula": "La2PtTe", "space_group": "P6_3/mmc", "property": "orbital make-up of the electronic states", "method": {"name": "r²SCAN+rVV10, with Löwdin's projections of the states", "program": "our DFT code", "known_error": "In our tests on 61 crystals, our DFT code and VASP agreed within 0.05 eV on a centre and 1 point on a share nine times in ten, but another choice of orbitals often changes a share by 10 to 60% of itself, and typically moves a centre by 0.1 eV, or by 0.3 for an early metal's d and 0.7 for a metal's p."}, "notes": ["Our DFT code projects the states on free atoms' orbitals, made orthogonal by Löwdin's method, and our own script averages over energy, so counts and shares are approximate.", "A shell's centre is the mean energy of the middle 80% of its filled states, over all its element's atoms, and its marks are the means around their 10% and 90% points. Its count includes its share of the bonds, so a formally empty shell has one too.", "Energies are from the Fermi level, and states are counted down to −12 eV, or −17 for La 5d, Te 5s and Te 5p. A shell may have gaps between its marks, so its centre is a mean and needn't be a level. Weight in a distant band can pull a mark far out, and the centre too.", "Densities of states are of both spins, and are converged to about 5%, except beside narrow peaks and in dips. Those at the Fermi level are averaged over about 0.1 eV, so beside a steep edge they take in its tail.", "The rest of the states lies in shells that aren't named, such as most elements' outer s, or in no orbital, as between the atoms. Most metals' empty p shells aren't projected on, so their neighbours' counts and shares take in part of that weight.", "The d shell of La is wide enough to take in part of the neighbours' states, so its weight in the filled states and at the Fermi level can be too high.", "The f shell of La is empty in the free atom, so its count is mixed in from other states, and its weight in the filled states and at the Fermi level depends much on the projection.", "These states are calculated without spin–orbit coupling, which would split Pt 5d and Te 5p."], "caution": "The crystal's structure or ground state is in some doubt; see the notes after the results.", "structure": {"cell": {"a": 4.269, "c": 15.658}, "sites": [["La", "4f", "1/3", "2/3", 0.6063], ["Pt", "2a", 0, 0, 0], ["Te", "2c", "1/3", "2/3", 0.25]], "relaxed_in": "r²SCAN+rVV10", "starting_structure": "a calculated one from the Alexandria database"}, "values": {"filled_shells": {"La 5d": {"electrons_per_atom": 2.0, "centre_eV": -2.71, "lower_mark_eV": -5.3, "upper_mark_eV": -0.3}, "La 4f": {"electrons_per_atom": 0.2, "centre_eV": -2.57, "lower_mark_eV": -4.0, "upper_mark_eV": -0.3}, "Pt 5d": {"electrons_per_atom": 8.9, "centre_eV": -3.74, "lower_mark_eV": -4.2, "upper_mark_eV": -3.2}, "Te 5s": {"electrons_per_atom": 1.6, "centre_eV": -11.37, "lower_mark_eV": -11.6, "upper_mark_eV": -10.9}, "Te 5p": {"electrons_per_atom": 4.5, "centre_eV": -3.0, "lower_mark_eV": -4.2, "upper_mark_eV": -2.0}}, "states_at_the_fermi_level_per_eV_per_atom": 0.33, "mean_states_per_eV_per_atom_in_ranges_from_the_fermi_level": {"−1.5 to 0 eV": 0.33, "−0.3 to 0 eV": 0.52, "0 to 0.3 eV": 0.6, "0 to 1.5 eV": 0.88}, "shares_at_the_fermi_level_percent": {"La 5d": 65, "La 4f": 7, "Te 5p": 4, "Pt 5d": 2, "Te 5s": 1, "the rest": 22}, "states_at_the_fermi_level_per_eV_per_atom_of_its_element": {"La 5d": 0.43, "La 4f": 0.046, "Pt 5d": 0.033, "Te 5s": 0.009, "Te 5p": 0.048}}, "ground_state": {"method": "r²SCAN+rVV10", "program": "our DFT code", "energy_above_hull_meV_per_atom": 45, "magnetic_order": "none"}, "notes_on_the_results": {"notes": ["Within 1.5 eV of the Fermi level the density of states, per eV and atom and averaged over about 0.1 eV, is highest (1.66) at +0.90 eV. It stays above half of that from +0.73 to +1.03 eV. Within 1.5 eV of the Fermi level it is lowest (0.008) at −1.45 eV.", "The remaining notes are on the crystal's structure and ground state.", "Another structure of this formula, one from Alexandria in space group R-3m, lies 11 meV per atom below the crystal."]}, "run_times": {"this_property": ["Our DFT code, r²SCAN+rVV10 single point with density of states (8 atoms, 300 k-points, 1,620-point k-mesh for the density of states): 17 s on 16 vCPUs (AMD EPYC)."]}}